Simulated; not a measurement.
{"formula": "Bi2CoSnO6", "space_group": "P2_1/c", "property": "infrared spectrum", "method": {"name": "r²SCAN+U (U = 2.3 eV on Co), from the harmonic vibrations at Γ and the Born charges, with those charges from Berry phases, and with the electronic permittivity in PBEsol+U (U = 3.32 eV on Co)", "program": "dft", "known_error": "In our tests of r²SCAN on 200 measured infrared and Raman lines of 41 crystals, half of the frequencies were within 1.6% and nine in ten within 7%, soft ones worst, but no intensity was compared with a measurement; none of those tests was on a magnet."}, "notes": ["By symmetry, the optical modes are 12Ag + 12Bg, seen in Raman spectra alone; and 17Au + 16Bu, seen in infrared spectra alone.", "Only a few kinds of bond are examined in naming a mode's motion, so it may also stretch others.", "The magnetic order has less symmetry than the atoms, and the modes are averaged over its domains, so any splitting that it causes is left out.", "The lines are at their harmonic, transverse frequencies. Stability away from Γ wasn't calculated. Intensities are areas, averaged over directions and for a mole of the formula as it's written. A relative one has the largest as 100, and is null where symmetry forbids the line. Brackets give the direction of the field that is absorbed. Only the main shares of the kinetic energy are given.", "The values leave out spin–orbit coupling.", "The remaining notes are on the crystal's structure and ground state.", "In our tests on oxides, the gap in r²SCAN with a U missed measured ones by 0.5 eV on average, and was about as often too wide as too narrow.", "With spin–orbit coupling a gap in r²SCAN+U is usually too narrow, so it needn't be nearer the real one than the gap without.", "r²SCAN+U can choose the wrong magnetic order, or give one to a crystal that really has none."], "caution": "Some of these results are doubtful; see the notes after them.", "structure": {"cell": {"a": 5.52, "b": 5.895, "c": 9.603, "beta": 124.59}, "sites": [["Bi", "4e", 0.2408, 0.0475, 0.751], ["Co", "2a", 0, 0, 0], ["Sn", "2d", 0.5, 0, 0.5], ["O", "4e", 0.1361, 0.1825, 0.4506], ["O", "4e", 0.2743, 0.696, 0.4475], ["O", "4e", 0.3668, 0.0367, 0.2507]], "relaxed_in": "r²SCAN+U (U = 2.3 eV on Co)", "starting_structure": "a calculated one from the Alexandria database"}, "values": {"infrared_active_lines": 33, "strongest_line_cm-1": 362, "its_intensity_km_per_mol": 1350, "total_intensity_km_per_mol": 9852, "highest_polar_longitudinal_frequency_cm-1": 592, "lines": [{"frequency_cm-1": 41, "symmetry": "Bu (⊥ b)", "relative_intensity": 93, "raman_active": false, "kinetic_energy": "O 57%, Bi 28%"}, {"frequency_cm-1": 56, "symmetry": "Ag", "relative_intensity": null, "raman_active": true, "kinetic_energy": "Bi 85%, O 15%"}, {"frequency_cm-1": 59, "symmetry": "Au (∥ b)", "relative_intensity": 1, "raman_active": false, "kinetic_energy": "Bi 96%"}, {"frequency_cm-1": 77, "symmetry": "Bg", "relative_intensity": null, "raman_active": true, "kinetic_energy": "Bi 97%"}, {"frequency_cm-1": 78, "symmetry": "Ag", "relative_intensity": null, "raman_active": true, "kinetic_energy": "Bi 99%"}, {"frequency_cm-1": 79, "symmetry": "Au (∥ b)", "relative_intensity": 1, "raman_active": false, "kinetic_energy": "Bi 73%, Sn 17%"}, {"frequency_cm-1": 80, "symmetry": "Bu (⊥ b)", "relative_intensity": 2, "raman_active": false, "kinetic_energy": "Bi 80%"}, {"frequency_cm-1": 106, "symmetry": "Ag", "relative_intensity": null, "raman_active": true, "kinetic_energy": "Bi 93%"}, {"frequency_cm-1": 110, "symmetry": "Bg", "relative_intensity": null, "raman_active": true, "kinetic_energy": "Bi 98%"}, {"frequency_cm-1": 122, "symmetry": "Bg", "relative_intensity": null, "raman_active": true, "kinetic_energy": "Bi 89%"}, {"frequency_cm-1": 126, "symmetry": "Bu (⊥ b)", "relative_intensity": 60, "raman_active": false, "kinetic_energy": "O 45%, Bi 30%, Sn 17%"}, {"frequency_cm-1": 127, "symmetry": "Au (∥ b)", "relative_intensity": 33, "raman_active": false, "kinetic_energy": "Sn 33%, O 31%, Bi 25%"}, {"frequency_cm-1": 134, "symmetry": "Au (∥ b)", "relative_intensity": 8, "raman_active": false, "kinetic_energy": "Co 35%, O 32%, Sn 17%"}, {"frequency_cm-1": 136, "symmetry": "Bu (⊥ b)", "relative_intensity": 0, "raman_active": false, "kinetic_energy": "Co 50%, Sn 39%"}, {"frequency_cm-1": 154, "symmetry": "Au (∥ b)", "relative_intensity": 2, "raman_active": false, "kinetic_energy": "Sn 51%, Co 39%"}, {"frequency_cm-1": 184, "symmetry": "Au (∥ b)", "relative_intensity": 32, "raman_active": false, "kinetic_energy": "Co 58%, O 21%, Sn 20%"}, {"frequency_cm-1": 194, "symmetry": "Bu (⊥ b)", "relative_intensity": 14, "raman_active": false, "kinetic_energy": "O 35%, Co 31%, Sn 26%"}, {"frequency_cm-1": 199, "symmetry": "Au (∥ b)", "relative_intensity": 7, "raman_active": false, "kinetic_energy": "O 67%, Co 25%"}, {"frequency_cm-1": 203, "symmetry": "Bu (⊥ b)", "relative_intensity": 31, "raman_active": false, "kinetic_energy": "Co 62%, O 32%"}, {"frequency_cm-1": 209, "symmetry": "Bg", "relative_intensity": null, "raman_active": true, "kinetic_energy": "O 93%"}, {"frequency_cm-1": 210, "symmetry": "Bu (⊥ b)", "relative_intensity": 50, "raman_active": false, "kinetic_energy": "Co 49%, O 31%"}, {"frequency_cm-1": 214, "symmetry": "Au (∥ b)", "relative_intensity": 7, "raman_active": false, "kinetic_energy": "Co 59%, Sn 20%, O 16%"}, {"frequency_cm-1": 224, "symmetry": "Ag", "relative_intensity": null, "raman_active": true, "kinetic_energy": "O 91%"}, {"frequency_cm-1": 225, "symmetry": "Bu (⊥ b)", "relative_intensity": 7, "raman_active": false, "kinetic_energy": "Sn 51%, O 24%, Co 21%"}, {"frequency_cm-1": 234, "symmetry": "Au (∥ b)", "relative_intensity": 2, "raman_active": false, "kinetic_energy": "Co 38%, Sn 25%, O 24%"}, {"frequency_cm-1": 243, "symmetry": "Ag", "relative_intensity": null, "raman_active": true, "kinetic_energy": "O 91%"}, {"frequency_cm-1": 248, "symmetry": "Bg", "relative_intensity": null, "raman_active": true, "kinetic_energy": "O 100%"}, {"frequency_cm-1": 249, "symmetry": "Bu (⊥ b)", "relative_intensity": 10, "raman_active": false, "kinetic_energy": "O 66%, Sn 21%"}, {"frequency_cm-1": 251, "symmetry": "Bu (⊥ b)", "relative_intensity": 3, "raman_active": false, "kinetic_energy": "Sn 35%, Co 34%, O 20%"}, {"frequency_cm-1": 256, "symmetry": "Au (∥ b)", "relative_intensity": 87, "raman_active": false, "kinetic_energy": "O 52%, Sn 43%"}, {"frequency_cm-1": 269, "symmetry": "Ag", "relative_intensity": null, "raman_active": true, "kinetic_energy": "O 99%"}, {"frequency_cm-1": 278, "symmetry": "Bg", "relative_intensity": null, "raman_active": true, "kinetic_energy": "O 96%"}, {"frequency_cm-1": 282, "symmetry": "Au (∥ b)", "relative_intensity": 1, "raman_active": false, "kinetic_energy": "O 76%"}, {"frequency_cm-1": 319, "symmetry": "Au (∥ b)", "relative_intensity": 1, "raman_active": false, "kinetic_energy": "O 84%"}, {"frequency_cm-1": 326, "symmetry": "Ag", "relative_intensity": null, "raman_active": true, "kinetic_energy": "O 99%"}, {"frequency_cm-1": 333, "symmetry": "Bg", "relative_intensity": null, "raman_active": true, "kinetic_energy": "O 99%"}, {"frequency_cm-1": 350, "symmetry": "Bu (⊥ b)", "relative_intensity": 67, "raman_active": false, "kinetic_energy": "O 89%"}, {"frequency_cm-1": 362, "symmetry": "Bu (⊥ b)", "relative_intensity": 100, "raman_active": false, "kinetic_energy": "O 87%"}, {"frequency_cm-1": 374, "symmetry": "Bg", "relative_intensity": null, "raman_active": true, "kinetic_energy": "O 99%"}, {"frequency_cm-1": 388, "symmetry": "Ag", "relative_intensity": null, "raman_active": true, "kinetic_energy": "O 99%"}, {"frequency_cm-1": 393, "symmetry": "Ag", "relative_intensity": null, "raman_active": true, "kinetic_energy": "O 99%"}, {"frequency_cm-1": 395, "symmetry": "Au (∥ b)", "relative_intensity": 6, "raman_active": false, "kinetic_energy": "O 96%"}, {"frequency_cm-1": 397, "symmetry": "Bg", "relative_intensity": null, "raman_active": true, "kinetic_energy": "O 99%", "motion": "stretches Sn–O and Co–O"}, {"frequency_cm-1": 422, "symmetry": "Ag", "relative_intensity": null, "raman_active": true, "kinetic_energy": "O 100%", "motion": "stretches Sn–O"}, {"frequency_cm-1": 433, "symmetry": "Ag", "relative_intensity": null, "raman_active": true, "kinetic_energy": "O 100%", "motion": "stretches Sn–O"}, {"frequency_cm-1": 450, "symmetry": "Bu (⊥ b)", "relative_intensity": 8, "raman_active": false, "kinetic_energy": "O 93%"}, {"frequency_cm-1": 456, "symmetry": "Au (∥ b)", "relative_intensity": 5, "raman_active": false, "kinetic_energy": "O 94%", "motion": "stretches Co–O"}, {"frequency_cm-1": 495, "symmetry": "Bg", "relative_intensity": null, "raman_active": true, "kinetic_energy": "O 100%"}, {"frequency_cm-1": 498, "symmetry": "Au (∥ b)", "relative_intensity": 17, "raman_active": false, "kinetic_energy": "O 92%", "motion": "stretches Sn–O"}, {"frequency_cm-1": 500, "symmetry": "Bu (⊥ b)", "relative_intensity": 8, "raman_active": false, "kinetic_energy": "O 93%", "motion": "stretches Sn–O"}, {"frequency_cm-1": 520, "symmetry": "Au (∥ b)", "relative_intensity": 18, "raman_active": false, "kinetic_energy": "O 90%", "motion": "stretches Sn–O"}, {"frequency_cm-1": 532, "symmetry": "Bu (⊥ b)", "relative_intensity": 25, "raman_active": false, "kinetic_energy": "O 94%", "motion": "stretches Sn–O and Co–O"}, {"frequency_cm-1": 535, "symmetry": "Au (∥ b)", "relative_intensity": 12, "raman_active": false, "kinetic_energy": "O 95%", "motion": "stretches Sn–O"}, {"frequency_cm-1": 541, "symmetry": "Bu (⊥ b)", "relative_intensity": 10, "raman_active": false, "kinetic_energy": "O 96%", "motion": "stretches Sn–O"}, {"frequency_cm-1": 545, "symmetry": "Bg", "relative_intensity": null, "raman_active": true, "kinetic_energy": "O 99%", "motion": "stretches Co–O and Sn–O"}, {"frequency_cm-1": 593, "symmetry": "Bg", "relative_intensity": null, "raman_active": true, "kinetic_energy": "O 99%", "motion": "stretches Sn–O"}, {"frequency_cm-1": 599, "symmetry": "Ag", "relative_intensity": null, "raman_active": true, "kinetic_energy": "O 100%", "motion": "stretches Sn–O and Co–O"}]}, "ground_state": {"method": "r²SCAN+U", "program": "dft", "energy_above_hull_meV_per_atom": 50, "magnetic_order": "antiferromagnetic"}, "notes_on_the_results": {"notes": ["HSE06 gave no electronic permittivity. The electrons did not reach self-consistency. So PBEsol stood in for HSE06, with a U of 3.32 eV on Co. In our tests PBEsol+U's value was 8 to 34% above HSE06's in seven magnets, and 81% in one with a narrow gap, so it doesn't compare well with another crystal's in HSE06.", "The second strongest line, at 41 cm⁻¹, is 93% as strong as the strongest, so a small error could make them change places.", "The Born charges, as means over directions and each element's atoms, are 4.84 for Bi, 2.41 for Co, 4.21 for Sn and −2.72 for O. A line's dipole needn't follow from the mean Born charges, since their principal values run from −3.66 to −1.86 for O.", "The polar mode at 41 cm⁻¹ is so soft that a small error in the forces would move it far.", "The remaining notes are on the crystal's structure and ground state.", "The ground state's band edges weren't searched for again with spin–orbit coupling, so its gap with that may be too wide."]}, "run_times": {"this_property": ["r²SCAN+U finite-difference Γ-point phonons with their ground state (40 atoms, 16 k-points, spin-polarised): 35 min on 16 vCPUs (AMD EPYC).", "r²SCAN+U single point with Berry-phase polarisation, 61 runs (40 atoms, 3×3×3 k-mesh, spin-polarised): 21 s to 1.9 min each on 16 vCPUs, summing to 56 min.", "HSE06 single point, with its SCF unconverged, 2 runs (40 atoms, 8 k-points, spin-polarised): 5.3 to 9.5 min each on 16 vCPUs (AMD EPYC).", "PBEsol+U single point, 3 runs (40 atoms, spin-polarised): from 16 s (16 k-points) to 31 s (80 k-points) on 16 vCPUs, summing to 67 s.", "PBEsol+U search for the lowest filling of the orbitals (40 atoms, 8 k-points, spin-polarised, light settings): 3.1 min on 16 vCPUs (AMD EPYC).", "PBEsol+U single point with band energies, 2 runs (40 atoms, 80 k-points, spin-polarised): 83 s (bands at 92 k-points) and 93 s (bands at 77 k-points) on 16 vCPUs (AMD EPYC).", "PBEsol+U DFPT permittivity and Born charges with their ground state (40 atoms, 32 k-points, further k-points of its own for the field's response, spin-polarised): 10 min on 16 vCPUs (AMD EPYC).", "Together these used 33 vCPU-hours."]}}